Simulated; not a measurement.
{"formula": "GeRuS", "space_group": "Pmn2_1", "property": "second-order optical susceptibility", "method": {"name": "r²SCAN perturbation theory to third order, for the electrons at low frequency with the ions held", "program": "The DFT code, with our own scripts for the figures over directions", "known_error": "In our tests on CdTe, ZnGeP₂, GaAs and ZnO, whose gaps in r²SCAN are under 1.5 eV, the largest entries were 1.2, 1.2, 1.35 and 3.2 times those measured with infrared light (ZnO's by Zu et al., arXiv:2304.14532), and a smaller entry was far rougher."}, "notes": ["The response has local fields but no excitons, and keeps r²SCAN's own gap, which is about 0.9 eV on its k-mesh, though a mesh can miss the band edges.", "d is half of χ⁽²⁾, in Voigt's notation with x, y and z along a, b and c. Symmetry, and Kleinman's at low frequency, gives the entries that aren't listed, and all change sign in the inverted crystal.", "A powder's d is Kurtz and Perry's root mean square over orientations, which ignores phase matching. The largest d is a size, without its sign."], "values": {"powder_d_pm_per_V": 171, "largest_d_with_pump_and_harmonic_polarised_alike_pm_per_V": 355, "light_polarised_for_that_d": "along c", "d_pm_per_V": {"d33": -355, "d31": -83.6, "d32": 0.79}, "refractive_indices_for_light_polarised": {"along a": 4.023, "along b": 4.273, "along c": 4.524}, "miller_ratio_pm_per_V": 0.033}, "structure": {"cell": {"a": 2.969, "b": 5.312, "c": 6.063}, "sites": [["Ge", "2a", 0, 0.0794, 0], ["Ru", "2a", 0, 0.2752, 0.3592], ["S", "2a", 0, 0.4236, 0.7373]], "relaxed_in": "r²SCAN", "starting_structure": "a calculated one from the Alexandria database"}, "ground_state": {"method": "r²SCAN", "program": "dft", "energy_above_hull_meV_per_atom": 20, "magnetic_order": "none"}, "notes_on_the_results": {"notes": ["Miller's ratio is the powder's d over the cube of the mean linear susceptibility. The run bounds its own numerical error at 0.11 pm/V in an entry of d.", "The remaining notes are on the crystal's structure and ground state.", "The crystal lies 20 meV per atom above another structure of this formula, one from Alexandria in space group Pmn2_1 too but with its atoms arranged differently.", "At its size, the gap in r²SCAN is typically 20 to 40% too narrow, by our tests, and can be under half the real one."]}, "run_times": {"this_property": ["r²SCAN DFPT Raman tensors and χ⁽²⁾ with their ground state (6 atoms, 160 k-points, 728-point k-mesh for the density and further k-points of its own for the field's response): 3.3 min on 16 vCPUs (Intel Xeon)."]}}